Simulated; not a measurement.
{"formula": "Mg7In4", "space_group": "P-6m2", "property": "electric field gradients and quadrupole couplings", "method": {"name": "r²SCAN", "program": "dft", "known_error": "In our tests on 74 crystals, 83 quadrupole couplings of various elements lay typically 10% from the measured ones, and within 25% four times in five, though small ones can be far off."}, "notes": ["The gradients are for atoms at rest. Vzz is the tensor's principal value of largest size. A coupling is the size of eQVzz/h, for the isotope's tabulated quadrupole moment Q (Stone, IAEA, INDC(NDS)-0833, 2021). A site's number counts its element's sites in the structure's order.", "Spin–orbit coupling is left out, which can move the gradients at and beside In. In our tests it moved some heavy elements' by next to nothing, and Bi's in Bi₂Se₃ by over half."], "caution": "Some of these results are doubtful; see the notes after them.", "structure": {"cell": {"a": 9.409, "c": 3.357}, "sites": [["Mg", "1a", 0, 0, 0], ["Mg", "3j", 0.5247, 0.4753, 0], ["Mg", "3k", 0.1846, 0.8154, 0.5], ["In", "1c", "1/3", "2/3", 0], ["In", "3k", 0.8317, 0.1683, 0.5]], "relaxed_in": "r²SCAN", "starting_structure": "a calculated one from the Alexandria database"}, "values": {"sites": {"Mg1": {"Vzz_1e21_V_per_m2": 0.01}, "Mg2": {"Vzz_1e21_V_per_m2": 0.68, "asymmetry": 0.54, "isotope": "25Mg", "quadrupole_coupling_size_MHz": 3.3, "highest_NQR_line_MHz": 0.941}, "Mg3": {"Vzz_1e21_V_per_m2": 0.68, "asymmetry": 0.15, "isotope": "25Mg", "quadrupole_coupling_size_MHz": 3.28, "highest_NQR_line_MHz": 0.979}, "In1": {"Vzz_1e21_V_per_m2": 11.9, "asymmetry": 0.0, "Vzz_axis": "along c", "isotope": "115In", "quadrupole_coupling_size_MHz": 223, "highest_NQR_line_MHz": 37.1}, "In2": {"Vzz_1e21_V_per_m2": -12.3, "asymmetry": 0.86, "Vzz_axis": "at right angles to c", "isotope": "115In", "quadrupole_coupling_size_MHz": 230, "highest_NQR_line_MHz": 35.9}}}, "ground_state": {"method": "r²SCAN", "program": "dft", "energy_above_hull_meV_per_atom": 11, "magnetic_order": "none"}, "notes_on_the_results": {"notes": ["At In2, a coarser mesh of k-points changes the gradient by 5%.", "By Löwdin's projections, In1's p orbital along the axis of Vzz holds 0.92 electrons, and the two across it 1.39 each on average; In2's p orbital along the axis of Vzz holds 1.33 electrons, and the two across it 1.02 each on average. These counts move charge from anions to cations, so they compare only between sites with like neighbours, and to about 0.03 electron. In our tests such counts followed large changes of a gradient, but not always those of about 10%.", "At Mg1, Mg2 and Mg3, a coarser mesh of k-points may change the gradient by up to a quarter, or by 0.04 × 10²¹ V/m² where it is small.", "At Mg1 the asymmetry comes out as 0.00, and 25Mg's coupling and highest NQR line as 0.06 and 0.018 MHz. Only Vzz is given as a value, and it shows only that the gradient is near zero, since in a metal so small a one may be mostly the k-mesh's noise.", "Where the asymmetry is near 1, Vzz's sign and axis say little."]}, "run_times": {"this_property": ["r²SCAN single point with electric field gradients (11 atoms, 931 k-points): 12 s on 16 vCPUs (AMD EPYC).", "r²SCAN single point with electric field gradients (11 atoms, 405 k-points): 25 s on 4 vCPUs (AMD EPYC).", "r²SCAN single point (11 atoms, 405 k-points): 35 s on 4 vCPUs (AMD EPYC).", "Together these used 7.2 vCPU-minutes."]}}